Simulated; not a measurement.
{"formula": "La2O2(O2)", "space_group": "C2/m", "property": "point defect", "of": {"defect": "Cl on O's site", "site": ["O", "4i", 0.4271, 0, 0.5728]}, "method": {"name": "HSE06 supercell at one k-point, with the atoms held where r²SCAN left them after a search in PBEsol, and corrected for its size", "program": "VASP 6.6.1, with our DFT code for the band gap and the permittivities, and pydefect 0.10.1 for the correction", "known_error": "Twenty donors' levels were 0.13 eV from measured ones on average, but the eight deeper than 0.1 eV were 0.3 off and the worst 1.2; it binds localised holes less deeply than our study in r²SCAN, by up to 2 eV in the widest gaps."}, "notes": ["Charges from +1 to −1 were calculated, in a supercell of 54 atoms whose images lie 9.8 Å apart. There, at one mean-value k-point, away from Γ, VASP relaxed twelve defect structures with PBEsol, and then, with r²SCAN, the best at each charge that the defect held. A relaxation stops, often at its first step in the second functional, once it is predicted to gain under 4 meV more in the first or 8 meV in the second, and that gain is counted. One that runs out of steps may have up to 50 meV left. The size correction (after Kumagai and Oba) uses a static permittivity of 14.8 to 16.6 by axis. Of two sites it is on the one that is lowest at a charge of +1, by 0.06 eV in PBEsol. Its other charges were started only there, and on another site its levels may differ.", "Only the nearest neighbours are listed, so longer bonds may be left out.", "The remaining notes are on the crystal's structure and ground state.", "The gap in r²SCAN is typically 20 to 30% too narrow, by our tests."], "caution": "Some of these results are doubtful; see the notes after them.", "values": {"host_band_gap_eV": 5.28, "stable_charges": [1, -1], "transition_levels": [{"charges": "+1/-1", "above_valence_band_eV": 1.86, "below_conduction_band_eV": 3.42}]}, "structure": {"cell": {"a": 6.811, "b": 4.126, "c": 6.684, "beta": 97.84}, "sites": [["La", "4i", 0.2009, 0, 0.2312], ["O", "4i", 0.1533, 0, 0.8614], ["O", "4i", 0.4271, 0, 0.5728]], "relaxed_in": "r²SCAN", "starting_structure": "a calculated one from the Open Quantum Materials Database"}, "ground_state": {"method": "r²SCAN", "program": "our DFT code", "energy_above_hull_meV_per_atom": 0, "magnetic_order": "none"}, "notes_on_the_results": {"notes": ["VASP then ran HSE06 on four of the defect's structures and on the perfect cell, with the atoms held. Those are the states that were stable in r²SCAN or might become so, and the hybrid hasn't tested any other charge. The valence-band top is the perfect cell's highest level, moved by r²SCAN's step from its k-point to the true top, and the gap of 5.3 eV is HSE06's by our DFT code.", "As the Fermi level rises through the gap, the defect's charge goes from +1 to −1. (+1/−1) lies 1.86 eV above the valence-band top and 3.42 eV below the conduction-band bottom. It takes more than one electron at once (negative U), and there the charge 0 lies 0.10 eV higher.", "Counting from the valence-band top, the study from r²SCAN's energies, in the same gap, has (+1/0) at 1.73 eV; (0/−1) at 1.75 eV. That study's energy at a charge of 0 isn't plain r²SCAN's, whose self-interaction tends to spread a carrier. The trapped hole's energy is taken from its orbital, as calculated in the same structure without that carrier.", "At a charge of +1, it has 6 La at 2.80 to 3.30 Å and 5 O at 2.97 to 3.30 Å, where O had 3 O at 1.48 to 3.09 Å and 4 La at 2.57 to 2.69 Å, and lies 0.7 Å off the site, and one O atom has moved 2.5 Å away from the defect's site. At a charge of −1, it has 6 La at 2.79 to 3.18 Å and 4 O at 3.17 to 3.37 Å, where O had 4 O at 1.48 to 3.54 Å and 4 La at 2.57 to 2.69 Å, and lies 0.7 Å off the site, and one O atom has moved 2.7 Å away from the defect's site.", "At a charge of 0, HSE06 leaves a force of 0.8 eV/Å, net of any in the perfect cell, on an atom of a localised state that misses being stable by 0.10 eV, so that state might gain up to some tenths of an eV by relaxing. With self-interaction taken out, the study in r²SCAN traps a hole 1.75 eV from the valence-band top, at a charge of 0. Methods can differ by half an eV or more on such a carrier, even on one structure.", "Much of the conduction-band bottom lies on La, whose 4f levels r²SCAN misplaces, so the defect's levels are less sure than usual.", "HSE06 often makes so wide a gap too narrow, by a few tenths of an eV or, in the widest, by over 2 eV, so levels may lie further from one edge or both than is given, and one just inside the true gap may be missed."]}, "run_times": {"this_property": ["Our DFT code, r²SCAN single point (6 atoms, 108 k-points): 2 s on 4 vCPUs (AMD EPYC 9R45).", "Our DFT code, HSE06 single point with band energies (6 atoms, 64 k-points, bands at 7 k-points): 46 s on 16 vCPUs (AMD EPYC).", "Our DFT code, r²SCAN single point with band energies (6 atoms, 243 k-points, bands at 4 k-points): 5 s on 4 vCPUs (AMD EPYC 9R45).", "Our DFT code, r²SCAN DFPT Γ-point phonons, permittivity and Born charges with their ground state (6 atoms, 108 k-points, further k-points of its own for the field's response): 23 s on 4 vCPUs (Intel Xeon 6975P-C).", "pydefect, finite-size charge corrections, 24 runs: 2 to 3 s each on 4 vCPUs (AMD EPYC), summing to 61 s.", "Its runs, timed or not, include those on the perfect crystal, and the semilocal search for the defect's structures."]}}